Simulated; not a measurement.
{"material": "amorphous As₄₀Te₃₉Se₂₁", "family": "infrared chalcogenide glasses", "design": {"base": "As", "second": "Te", "second_percent": 39, "third": "Se", "third_percent": 21, "fourth": null, "fourth_percent": 0}, "nominal_atomic_percent": {"As": 40.0, "Se": 21.0, "Te": 39.0}, "method": "A learned potential (a NEP) cooled 6 melts of about 100 atoms (starting temperature 1200 K) at 0.7 K/ps, under 0.3 GPa, and another, PET-MAD, annealed them. r²SCAN+rVV10 then relaxed each glass's atoms and volume at 0 K. The melts were cooled under a load, which was chosen to bring six trial glasses near their measured densities. So fast a quench leaves more disorder than a real glass has, and the composition may really crystallise or unmix. The cells were relaxed in r²SCAN+rVV10 at one k-point, without spin, first by VASP and then more tightly by our DFT code, which moved a cell's atoms by up to 1.41 Å. The density, the neighbours, the spectrum and HSE06's levels are our DFT code's, of the cells as it left them. The moduli, the formation energy and any dielectric constant are VASP's, of the cells as VASP had left them. A cell counts as relaxed if no force is over 0.15 eV/Å. A learned potential proposes how the ions follow a strain or a field, and directions in which it slides are pinned. That can leave one cell's modulus a fifth too high. The moduli are Voigt's averages, an upper bound. Neighbours are counted within 0.4 Å of the sum of their covalent radii but not across four-membered rings, and their means are over the atoms. The mean bond length averages each kind of bond's median. The formation energy is from the elements' crystals and molecules, whose runs had their own cutoff and k-meshes, with no correction. The electrons' responses are plain r²SCAN's. The spectrum is our DFT code's, of independent electrons on a 2×2×2 mesh, with the empty bands raised by HSE06's shift. Tauc's line is fitted where α is 100,000 to 400,000 per cm. The index is at 1550 nm, from that spectrum alone. The index leaves out the defects' absorption, below the Tauc gap or under 0.25 eV in r²SCAN. From that cut up to the foot of the range of Tauc's fit, or to 0.2 eV above the cut if that is higher, ε₂ is capped by a curve of Tauc's form, (1 − cut/E)², which is scaled to meet the spectrum there, so that ε₂ falls to zero with no step. That shape is a choice. The index's standard error holds the cut and the cap still. A nearly gapless cell's index can be a fifth from the others'. In plain r²SCAN the mean gap of the cells is 0.68 eV at Γ, but 0.56 eV on the spectrum's mesh, so a gap at Γ can overstate a cell's band gap.", "check_against_measurements": {"summary": "Against measurements on chalcogenide films and glasses, this method's mean error, and its root-mean-square error in a change, were: density 3% low and 4% (32 cases, and 1 with no value); Young's modulus 14% low and 20% (32 cases); index 7% high and 11% (18 cases); dielectric constant κ 4% high and 24% (8 cases, and 2 with no value); Tauc gap 22% low and 29% (27 cases). Over amorphous materials of all sorts, they were 1% high and 2% for 50 bond lengths, and 1% high and 13% for 53 coordination numbers. Between like materials the Tauc gap did no better than predicting no change. There were too few cases to judge dielectric constant κ. No formation energy or thermal conductivity was compared. The check didn't have the cap on the spectrum, or our DFT code's relaxation, spectra and levels, so the errors with those are untested.", "properties": {"density": {"bar": "met", "least_change_taken_as_resolved": "10%"}, "Young's modulus": {"bar": "missed, with an error in a change of 20%, against a bar of 13% and 44% for predicting no change", "least_change_taken_as_resolved": "22%"}, "refractive index": {"bar": "missed, with an error in a change of 11%, against a bar of 3.5% and 22% for predicting no change", "least_change_taken_as_resolved": "13%"}, "mean bond length": {"bar": "missed, with an error in a change of 2.7% among films, against a bar of 2% and 22% for predicting no change", "least_change_taken_as_resolved": "4%"}, "mean coordination number": {"bar": "missed, with an error in a change of 13% (15% among films), against a bar of 10% and 69% for predicting no change", "least_change_taken_as_resolved": "17%"}}, "failed": {"Tauc gap, between like materials": "an error in a change of 29%, against a bar of 9% and 24% for predicting no change"}}, "density_g_per_cm3": {"mean": 5.087, "standard_error": 0.034, "cells": 6}, "youngs_modulus_gpa": null, "refractive_index": null, "tauc_gap_ev": {"mean": 0.905, "standard_error": 0.06, "cells": 6}, "mean_coordination": {"mean": 2.447, "standard_error": 0.012, "cells": 6}, "mean_bond_length_angstrom": {"mean": 2.574, "standard_error": 0.002, "cells": 6}, "formation_energy_ev_per_atom": {"mean": 0.066, "standard_error": 0.002, "cells": 6}, "reuss_lower_bound_on_youngs_modulus_gpa": null, "neighbours": {"As": {"As": {"number": 0.917, "median_distance_angstrom": 2.498}, "Se": {"number": 0.954, "median_distance_angstrom": 2.427}, "Te": {"number": 1.162, "median_distance_angstrom": 2.648}}, "Se": {"As": {"number": 1.817, "median_distance_angstrom": 2.427}, "Te": {"number": 0.19, "median_distance_angstrom": 2.616}}, "Te": {"As": {"number": 1.192, "median_distance_angstrom": 2.648}, "Se": {"number": 0.103, "median_distance_angstrom": 2.616}, "Te": {"number": 0.786, "median_distance_angstrom": 2.793}}}, "spectrum": {"note": "Near and below the gap it includes the defect states that so fast a quench leaves. There one cell's transition can dominate, and so coarse a mesh can exaggerate it. Points that those lowest transitions dominate are left out.", "photon_energy_ev": [0.9, 1.4, 1.9, 2.4, 2.9, 3.4, 3.9], "epsilon_2": [2.005, 4.642, 9.693, 12.913, 14.03, 13.59, 12.382]}, "each_cells_hse06_gap_between_levels_at_gamma_ev": [0.389, 1.206, 0.966, 1.321, 1.165, 0.856], "hse06_shift_of_the_spectrum_ev": 0.351, "each_cells_refractive_index": null, "notes_on_the_results": {"why_null": "Values of youngs_modulus_gpa, reuss_lower_bound_on_youngs_modulus_gpa, refractive_index and each_cells_refractive_index that aren't known to be sound are left out.", "remarks": ["Cell 1 gave no response to a field. As VASP had left it, its gap in r²SCAN is under 0.25 eV, which is too narrow for a finite field.", "Cell 2 gave no response to a field. As VASP had left it, its gap in r²SCAN is under 0.25 eV, which is too narrow for a finite field.", "Cell 3 gave no response to a field. As VASP had left it, its gap in r²SCAN is under 0.25 eV on the spectrum's finer mesh, which is too narrow for a finite field, and its response is left out.", "HSE06's highest filled and lowest empty levels at Γ may be a defect's.", "HSE06's shift is how much further apart it puts the six levels on each side of the gap, on average, than r²SCAN does.", "Tauc's line is fitted to the cells' mean r²SCAN spectrum of independent electrons, raised by HSE06's shift, where α is 100,000 to 400,000 cm⁻¹.", "The cells that have a spectrum have a mean density of 5.087 g/cm³."]}, "run_times": ["melt and quench on a learned NEP in LAMMPS, and an anneal on PET-MAD-S 1.6, 6 runs (100 atoms): 1,107 to 1,363 s each on 4 vCPUs (AMD EPYC).", "r²SCAN+rVV10 relaxation in our DFT code, 6 runs (100 atoms): 104 to 523 s each on 8 vCPUs (AMD EPYC, Intel Xeon).", "r²SCAN optical spectrum and HSE06 levels in our DFT code, 6 runs (100 atoms): 280 to 514 s each on 16 vCPUs (Intel Xeon)."]}